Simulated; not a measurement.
{"formula": "Fe2RhIr", "space_group": "P4/mmm", "property": "relaxed structure and formation energy", "method": {"name": "r²SCAN", "program": "dft", "known_error": "On magnetic metals in our tests, it missed measured formation enthalpies by 0.08 eV per atom and volumes by 2% on average. Its competing phases and elements may have used any of our builds. Put on one zero, their energies agreed within 0.13 meV per atom in nine of ten, but about one magnetic run in fifty ended in another state."}, "notes": ["A learned potential took the relaxation's first steps, and DFT finished it. No distortion of lower symmetry was looked for, except any that an order of spins or orbitals brings, so the crystal may be unstable against one.", "The values with spin–orbit coupling rest on a further run, with no atom moved and the spins started along c. All the others leave it out.", "The hull is built from a list of measured and predicted phases of these elements, in the same method. Most of those were relaxed by a learned potential and then loosely by DFT, which in a few left the potential's cell as it was.", "In our tests the cohesive energies of 22 transition metals missed by 0.4 eV per atom on average, and a compound carries its elements' errors in proportion.", "The states at the Fermi level are averaged over about 0.1 eV.", "The formation energy is relative to ferromagnetic bcc Fe, fcc Rh and fcc Ir.", "r²SCAN puts the magnetic metals Cr, Fe and Co too low in energy beside many of their compounds, so one that has been made can seem unstable, most of all where that element is among its competing phases. In our tests, the formation energies of CoSb, Co₂P, Zr₂Co, HfCo₂, FeGe, FeSi and Cr₃Si lay about 0.1 to 0.2 eV per atom above measured ones, but those of Pt's alloys with Cr or Fe (CrPt₃, FePt, FePt₃ and Fe₃Pt) lay about as far below.", "r²SCAN can give a metal moments that are too large, or that the real one lacks, and can choose the wrong order."], "caution": "Some of these results are doubtful; see the notes after them.", "values": {"formation_energy_eV_per_atom": -0.211, "energy_above_hull_meV_per_atom": 6, "cohesive_energy_eV_per_atom": 5.68, "band_gap_eV": 0.0, "states_at_fermi_level_per_eV_per_atom": 0.25, "unenhanced_sommerfeld_coefficient_mJ_per_K2_per_mol_of_atoms": 0.6, "density_g_per_cm3": 12.7, "volume_Å3_per_atom": 13.29, "magnetic_order": "antiferromagnetic", "kind_of_order_is_decided_in_this_method": true, "net_moment_μB_per_formula_unit": 0.0, "formation_energy_with_spin_orbit_eV_per_atom": -0.205, "band_gap_with_spin_orbit_eV": 0.0, "states_at_fermi_level_with_spin_orbit_per_eV_per_atom": 0.27, "dimensions_of_bonding": 3, "is_polar": false, "nearest_neighbours_Å": {"Fe–Ir": 2.58, "Fe–Rh": 2.58}, "neighbours": {"Fe": "4 Rh at 2.58 Å, 4 Ir at 2.58 Å and 6 Fe (4 at 2.98 and 2 at 2.99 Å)", "Rh": "8 Fe at 2.58 Å, 4 Ir at 2.98 Å and 2 Rh at 2.99 Å", "Ir": "8 Fe at 2.58 Å, 4 Rh at 2.98 Å and 2 Ir at 2.99 Å"}, "lowest_mixture_of_other_formulas": [{"formula": "FeIr", "space_group": "Pm-3m", "share_of_atoms": 0.5, "formation_energy_eV_per_atom": -0.2, "structure_is_by_analogy": true}, {"formula": "FeRh", "space_group": "Pm-3m", "share_of_atoms": 0.5, "formation_energy_eV_per_atom": -0.235, "structure_is_from": "the Materials Project"}], "energy_above_that_mixture_meV_per_atom": 6}, "structure": {"cell": {"a": 4.22, "c": 2.985}, "sites": [["Fe", "2e", 0, 0.5, 0.5], ["Rh", "1a", 0, 0, 0], ["Ir", "1c", 0.5, 0.5, 0]], "relaxed_in": "r²SCAN", "before_relaxation": {"source": "a calculated one from the Alexandria database", "space_group": "Cmmm", "cell": {"a": 5.348, "b": 7.282, "c": 2.682}, "sites": [["Fe", "4e", 0.25, 0.25, 0], ["Rh", "2c", 0.5, 0, 0.5], ["Ir", "2d", 0, 0, 0.5]]}}, "notes_on_the_results": {"notes": ["The crystal's relaxation moved far from the starting structure.", "The crystal's relaxation began in space group Cmmm with 4 atoms in the primitive cell, and ended within 0.03 Å of the higher symmetry of space group P4/mmm.", "Another structure of this formula, one built by analogy with a form of Mn₂RhIr, in space group Fm-3m, lies 3 meV per atom below the crystal, which counts as a tie, and has nearly the same volume.", "It has no gap, as the valence and conduction bands overlap, by at least 0.40 eV.", "With spin–orbit coupling it has no gap, as the valence and conduction bands overlap by at least 0.36 eV. Without it there is none, as they overlap by at least 0.40 eV. The two overlaps come from different k-points, so a change in them needn't all be the coupling's."]}, "run_times": {"relaxation_and_ground_state": ["The learned potential PET-OMat, first guess at the structure, which DFT may not use (4 atoms): 11 s on 4 vCPUs (AMD EPYC).", "r²SCAN single point, 19 runs: from 8 s (4 atoms, 225 k-points, spin-polarised) to 53 s (16 atoms, 196 k-points, spin-polarised, light settings) on 4 vCPUs (Intel Xeon), summing to 7.5 min.", "r²SCAN single point (16 atoms, 256 k-points, spin-polarised, light settings): 15 s on 16 vCPUs (Intel Xeon).", "r²SCAN relaxation, 7 runs (spin-polarised): from 9 s (4 atoms, 686 k-points, 9 steps) to 21 s (8 atoms, 392 k-points, 4 steps) on 16 vCPUs, summing to 97 s.", "r²SCAN single point with band energies, 5 runs (8 atoms, 810 k-points, spin-polarised): from 19 s (bands at 514 k-points) to 31 s (bands at 54 k-points) on 16 vCPUs, summing to 2.0 min.", "r²SCAN single point with density of states (8 atoms, 245 k-points, 1,960-point k-mesh for the density of states, spin-polarised): 30 s on 16 vCPUs (Intel Xeon).", "r²SCAN+SOC single point with density of states (8 atoms, 245 k-points, 1,960-point k-mesh for the density of states): 32 s on 16 vCPUs (AMD EPYC).", "r²SCAN+SOC single point with band energies (8 atoms, 245 k-points, bands at 14 k-points): 14 s on 16 vCPUs (AMD EPYC).", "Together these used 1.9 vCPU-hours."]}}